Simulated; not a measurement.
{"material": "amorphous SiO₂/largely crystalline HfO₂ with an oxide layer of 75% Sc and 25% Nb", "family": "dipole layers between amorphous silica and largely crystalline hafnia", "design": {"dopant": "Sc", "codopant": "Nb", "share": 25}, "added_cations_1e14_per_cm2": {"Nb": 1.81, "Sc": 5.44}, "method": "Learned potentials made this structure. NEP89 quenched the two films, and PET-MAD relaxed them, and then, with every mass set to 25 u, melted the middle of the stack at 5000 K, held it at 3200 K for 4.5 ps, cooled it to 1400 K in 9 ps and then to 100 K, and relaxed it. r²SCAN at 500 eV (PAW, Γ point, dipole correction) then relaxed it for up to 12 steps, towards 0.12 eV/Å. Atoms tagged 0 stayed where the potentials put them, and those tagged 2 moved as one body. The undoped stacks' and crystalline oxides' values were calculated beforehand in the DFT code, with the same PAW files. A threshold shift is the vacuum step of a blank, which is the same stack with a layer of HfO₂, less this stack's.", "check_against_measurements": "This method missed its check: for six elements, differences between mean shifts were 0.32 V off, where 0.25 was allowed and predicting no change gives 0.44. That supports a large change's direction, and not its size. The other quantities are unchecked. No measured shift was compared for Nb. Measured with Sc alone, in other stacks: −0.05 V for a whole film of its oxide, with fixed charge taken out (Adachi et al., ECS Transactions 11(4), 157, 2007).", "limits": "There is no silicon channel, gate metal or fixed charge, and the layer was put at the interface by hand. The potentials have no explicit long-range electrostatics. PET-MAD's energies favour large dipoles more than r²SCAN's do, so it probably exaggerates differences between layers. The slab's free faces can set its gap. The melt's height is fixed by an assumed volume for each oxide, which the added thickness mostly repeats.", "note": "This is one small glass. Its step scatters from glass to glass by 0.6 to 1.2 V, depending on the layer, so only the mean of many is a prediction. A state's shares are as the DFT code divides it among the atoms, and another division would give other shares.", "zero_of_the_shifts": "The blank only adds HfO₂ to HfO₂, which should shift nothing, yet its vacuum step lies 0.26 ± 0.05 V from that of the stack with no layer, for an unknown cause. So the zero of these shifts is unsure by about that much, and those from the blank were mostly more negative than the measured ones. This layer's mean shift is negative from the blank and positive from the stack with no layer, so the calculation doesn't show which way it moves a threshold.", "threshold_shift_of_all_cells_V": {"mean": -0.209, "standard_error": 0.058, "cells": 128, "mean_from_the_stack_with_no_layer": 0.055}, "r2SCAN": {"vacuum_step_hafnia_less_silica_eV": -1.382, "slab_gap_eV": 3.831, "highest_filled_state_shares": {"Si": 0.0, "O": 0.96, "Hf": 0.04, "Sc": 0.0, "Nb": 0.0}, "lowest_empty_state_shares": {"Si": 0.0, "O": 0.35, "Hf": 0.15, "Sc": 0.04, "Nb": 0.46}, "threshold_shift_V": 0.115, "largest_force_left_eV_per_angstrom": 0.068, "dopants": {"Nb": {"effective_coordination_number": 4.67, "oxygen_bond_angstrom": 1.938, "share_of_its_oxygens_on_Si": 0.18, "share_of_its_oxygens_on_Hf": 0.82}, "Sc": {"effective_coordination_number": 4.89, "oxygen_bond_angstrom": 2.072, "share_of_its_oxygens_on_Si": 0.3, "share_of_its_oxygens_on_Hf": 0.78}}, "Si_O_Si_bridges": 43, "oxygens_on_one_Si": 10, "O_O_bonds": 0}, "structure_from_the_learned_potentials": {"cell_angstrom": [10.5, 10.5, 29.0], "elements": "Si O Si O O O O O O Si O O Si O O O Si O O O Si O O O Si O O O O O Si O Si Si Si Si Si Si O O O O O Si Si O O O Si O O Si O Si Si O O Si O Si O O O O Si O O O O O Si O O O O Hf O O O O Hf O O Hf O Hf Hf O O O O O Hf O Hf O Hf O Hf Hf Hf O Hf O Hf O Hf O Hf O O Hf O O Hf O Hf O O O O O O Hf Hf Hf Hf O O O O Hf O O O O O O O O O Hf O O O O O O O O O O Sc Nb Sc Sc O O O O O Sc O Nb Sc Sc", "tags": "1101011001111011100000001111101011110001110010010010100110011011100100011222211212221212111121121112121222112221121122111211122112222222111122121111111111111111111111", "positions_angstrom": [[8.448, 0.094, 13.675], [8.268, 0.425, 12.137], [9.562, 9.841, 6.537], [0.475, 7.198, 12.23], [8.583, 8.67, 5.929], [0.059, 0.786, 10.948], [2.255, 1.823, 12.056], [3.155, 3.699, 8.093], [9.185, 4.072, 5.833], [3.072, 5.434, 11.474], [4.112, 8.997, 10.199], [2.394, 0.461, 9.784], [7.675, 8.393, 9.778], [2.905, 9.26, 7.825], [1.674, 8.505, 10.314], [6.233, 3.242, 10.391], [2.737, 9.425, 9.463], [1.441, 1.63, 7.528], [7.373, 2.01, 6.012], [2.531, 6.176, 7.542], [7.741, 3.559, 6.464], [5.068, 5.57, 7.822], [2.299, 7.861, 5.602], [6.284, 1.317, 8.284], [1.511, 1.474, 10.694], [1.318, 2.835, 9.815], [1.994, 9.171, 12.991], [4.272, 4.432, 11.914], [2.412, 1.404, 17.83], [8.574, 0.166, 7.554], [5.142, 9.574, 11.3], [7.752, 3.458, 8.119], [1.832, 8.013, 11.872], [7.086, 2.443, 9.226], [5.802, 3.853, 11.858], [5.611, 9.461, 14.259], [7.122, 0.737, 7.027], [2.515, 6.272, 5.925], [0.587, 4.054, 7.548], [2.545, 9.278, 16.237], [5.744, 2.799, 13.103], [3.329, 5.61, 9.899], [2.121, 0.061, 5.624], [1.067, 1.28, 5.959], [8.102, 6.145, 11.984], [4.037, 5.784, 5.448], [10.129, 0.573, 5.625], [8.919, 9.449, 9.972], [3.575, 5.255, 8.377], [0.416, 9.106, 7.049], [6.786, 5.129, 12.261], [7.108, 8.424, 6.628], [9.415, 5.197, 11.903], [5.492, 5.781, 6.262], [1.964, 9.177, 6.499], [6.528, 9.191, 10.576], [4.868, 0.61, 11.626], [1.657, 3.068, 8.264], [7.347, 8.009, 8.188], [0.343, 5.608, 12.6], [7.926, 7.006, 10.618], [6.373, 9.893, 6.469], [3.08, 6.949, 12.057], [0.269, 5.419, 14.186], [9.02, 0.421, 10.686], [0.985, 2.749, 5.25], [1.237, 5.369, 5.377], [8.292, 1.644, 9.93], [6.233, 7.219, 5.996], [6.572, 4.59, 5.936], [0.334, 4.105, 5.947], [5.113, 8.885, 12.824], [4.754, 5.305, 15.067], [2.371, 8.154, 21.929], [0.608, 3.22, 23.744], [4.12, 7.04, 22.216], [5.866, 5.634, 21.73], [7.428, 1.867, 20.107], [1.344, 6.673, 17.869], [7.624, 0.414, 23.681], [5.993, 6.158, 19.464], [4.116, 3.224, 23.743], [0.615, 0.411, 23.687], [4.114, 1.789, 22.218], [3.141, 4.252, 18.725], [0.62, 7.037, 22.223], [2.282, 5.832, 19.57], [7.612, 3.223, 23.74], [5.019, 10.478, 17.679], [7.345, 4.098, 15.307], [2.938, 9.034, 18.661], [9.763, 2.728, 17.574], [9.363, 4.373, 23.318], [5.141, 8.564, 15.513], [6.019, 0.571, 19.543], [2.359, 0.377, 21.733], [9.601, 5.977, 19.211], [9.042, 0.487, 18.711], [9.106, 9.234, 19.858], [2.362, 4.372, 23.318], [0.991, 8.622, 17.7], [5.864, 2.905, 21.923], [8.684, 8.089, 15.195], [4.113, 5.664, 23.684], [0.61, 1.787, 22.216], [4.127, 8.472, 23.744], [7.931, 4.045, 17.268], [0.574, 4.511, 19.415], [5.865, 4.374, 23.312], [7.62, 8.473, 23.742], [5.871, 8.157, 21.921], [1.286, 9.849, 14.723], [9.523, 8.004, 18.366], [9.363, 5.633, 21.737], [2.284, 0.388, 19.619], [0.633, 9.686, 19.439], [9.373, 9.625, 23.314], [9.374, 8.155, 21.929], [5.785, 7.839, 18.39], [5.174, 0.513, 14.609], [3.768, 6.656, 17.219], [0.625, 8.47, 23.75], [0.793, 1.831, 20.017], [4.048, 4.621, 16.732], [3.706, 0.905, 16.378], [7.616, 1.789, 22.212], [5.873, 9.622, 23.313], [7.797, 6.889, 20.078], [4.12, 6.625, 20.104], [5.868, 0.38, 21.73], [7.611, 5.666, 23.69], [7.62, 7.04, 22.217], [4.117, 0.414, 23.686], [2.361, 2.901, 21.932], [9.369, 0.38, 21.726], [2.357, 5.629, 21.734], [8.307, 4.341, 19.277], [5.995, 4.858, 17.92], [4.143, 1.214, 20.097], [8.215, 9.64, 16.466], [0.614, 5.662, 23.695], [2.372, 9.622, 23.318], [2.004, 4.274, 16.426], [9.362, 2.907, 21.924], [8.062, 6.967, 13.397], [2.533, 0.934, 14.69], [1.62, 4.841, 11.913], [0.607, 6.978, 20.222], [8.288, 1.323, 14.705], [0.18, 7.929, 15.761], [9.475, 5.404, 17.185], [9.776, 9.733, 13.995], [9.331, 2.516, 19.595], [4.377, 8.382, 17.349], [3.894, 1.547, 13.009], [6.464, 2.329, 15.051], [7.271, 9.47, 14.098], [0.211, 0.128, 16.439], [7.466, 6.838, 15.955], [7.334, 2.055, 17.018], [4.618, 2.659, 16.175], [0.636, 5.746, 16.063], [7.183, 9.557, 19.868], [8.958, 0.779, 16.869], [1.415, 3.208, 18.097], [6.563, 5.777, 14.577]]}, "structure_after_r2SCAN": {"cell_angstrom": [10.5, 10.5, 29.0], "elements": "Si O Si O O O O O O Si O O Si O O O Si O O O Si O O O Si O O O O O Si O Si Si Si Si Si Si O O O O O Si Si O O O Si O O Si O Si Si O O Si O Si O O O O Si O O O O O Si O O O O Hf O O O O Hf O O Hf O Hf Hf O O O O O Hf O Hf O Hf O Hf Hf Hf O Hf O Hf O Hf O Hf O O Hf O O Hf O Hf O O O O O O Hf Hf Hf Hf O O O O Hf O O O O O O O O O Hf O O O O O O O O O O Sc Nb Sc Sc O O O O O Sc O Nb Sc Sc", "tags": "1101011001111011100000001111101011110001110010010010100110011011100100011222211212221212111121121112121222112221121122111211122112222222111122121111111111111111111111", "positions_angstrom": [[8.69, -0.083, 13.528], [8.374, 0.348, 12.043], [9.562, 9.841, 6.537], [0.576, 7.104, 12.14], [8.583, 8.67, 5.929], [0.143, 0.743, 10.898], [2.329, 1.824, 12.027], [3.155, 3.699, 8.093], [9.185, 4.072, 5.833], [3.156, 5.334, 11.46], [4.204, 8.925, 10.12], [2.472, 0.408, 9.798], [7.762, 8.402, 9.723], [2.905, 9.26, 7.825], [1.771, 8.378, 10.22], [6.274, 3.2, 10.334], [2.805, 9.379, 9.446], [1.441, 1.63, 7.528], [7.373, 2.01, 6.012], [2.531, 6.176, 7.542], [7.741, 3.559, 6.464], [5.068, 5.57, 7.822], [2.299, 7.861, 5.602], [6.284, 1.317, 8.284], [1.588, 1.444, 10.674], [1.348, 2.805, 9.808], [2.179, 9.113, 12.797], [4.345, 4.313, 11.879], [2.739, 1.249, 17.583], [8.574, 0.166, 7.554], [5.239, 9.54, 11.19], [7.752, 3.458, 8.119], [1.942, 7.9, 11.773], [7.133, 2.406, 9.202], [5.891, 3.796, 11.796], [5.875, 9.301, 14.08], [7.122, 0.737, 7.027], [2.515, 6.272, 5.925], [0.587, 4.054, 7.548], [2.869, 9.119, 16.005], [5.909, 2.712, 12.996], [3.401, 5.589, 9.902], [2.121, 0.061, 5.624], [1.067, 1.28, 5.959], [8.203, 6.074, 11.827], [4.037, 5.784, 5.448], [10.129, 0.573, 5.625], [9.046, 9.407, 9.886], [3.575, 5.255, 8.377], [0.416, 9.106, 7.049], [6.881, 5.08, 12.139], [7.108, 8.424, 6.628], [9.505, 5.122, 11.669], [5.492, 5.781, 6.262], [1.964, 9.177, 6.499], [6.64, 9.276, 10.456], [4.911, 0.557, 11.529], [1.657, 3.068, 8.264], [7.347, 8.009, 8.188], [0.399, 5.506, 12.446], [7.975, 6.998, 10.528], [6.373, 9.893, 6.469], [3.166, 6.834, 12.068], [0.268, 5.284, 14.02], [9.115, 0.384, 10.595], [0.985, 2.749, 5.25], [1.237, 5.369, 5.377], [8.365, 1.613, 9.87], [6.233, 7.219, 5.996], [6.572, 4.59, 5.936], [0.334, 4.105, 5.947], [5.312, 8.778, 12.661], [5.001, 5.162, 14.814], [2.713, 7.94, 21.644], [0.95, 3.007, 23.459], [4.462, 6.826, 21.931], [6.207, 5.42, 21.445], [7.771, 1.704, 19.844], [1.668, 6.477, 17.611], [7.966, 0.2, 23.396], [6.338, 5.934, 19.196], [4.458, 3.011, 23.458], [0.956, 0.198, 23.402], [4.455, 1.576, 21.933], [3.423, 4.029, 18.428], [0.962, 6.824, 21.938], [2.618, 5.617, 19.292], [7.954, 3.01, 23.455], [5.354, 10.272, 17.436], [7.619, 3.935, 15.056], [3.269, 8.854, 18.426], [10.06, 2.568, 17.283], [9.704, 4.159, 23.032], [5.45, 8.34, 15.301], [6.374, 0.405, 19.257], [2.7, 0.163, 21.448], [9.927, 5.81, 18.948], [9.376, 0.35, 18.479], [9.441, 9.109, 19.599], [2.704, 4.158, 23.033], [1.333, 8.423, 17.488], [6.206, 2.691, 21.638], [8.981, 7.901, 15.03], [4.454, 5.45, 23.399], [0.952, 1.573, 21.93], [4.468, 8.259, 23.459], [8.248, 3.897, 16.991], [0.865, 4.298, 19.139], [6.207, 4.16, 23.027], [7.961, 8.259, 23.457], [6.212, 7.943, 21.636], [1.54, 9.726, 14.563], [9.869, 7.835, 18.134], [9.705, 5.419, 21.452], [2.613, 0.23, 19.352], [0.976, 9.513, 19.196], [9.715, 9.412, 23.028], [9.715, 7.941, 21.644], [6.126, 7.633, 18.149], [5.458, 0.344, 14.448], [4.074, 6.462, 17.009], [0.966, 8.256, 23.465], [1.111, 1.639, 19.752], [4.345, 4.439, 16.477], [4.032, 0.707, 16.164], [7.957, 1.575, 21.926], [6.214, 9.408, 23.028], [8.127, 6.69, 19.802], [4.457, 6.391, 19.824], [6.209, 0.167, 21.445], [7.953, 5.452, 23.404], [7.962, 6.826, 21.932], [4.458, 0.2, 23.401], [2.703, 2.687, 21.647], [9.71, 0.166, 21.441], [2.698, 5.415, 21.449], [8.587, 4.186, 18.999], [6.29, 4.666, 17.629], [4.493, 1.025, 19.821], [8.54, 9.467, 16.28], [0.956, 5.448, 23.409], [2.713, 9.409, 23.033], [2.303, 4.11, 16.119], [9.704, 2.694, 21.639], [8.25, 6.854, 13.25], [2.805, 0.802, 14.526], [1.698, 4.731, 11.831], [0.964, 6.774, 19.942], [8.566, 1.146, 14.568], [0.51, 7.793, 15.543], [9.822, 5.233, 16.94], [10.03, 9.57, 13.791], [9.66, 2.394, 19.337], [4.709, 8.187, 17.137], [4.004, 1.526, 12.919], [6.729, 2.169, 14.852], [7.53, 9.288, 13.949], [0.506, 0.017, 16.222], [7.798, 6.634, 15.818], [7.606, 1.91, 16.832], [4.903, 2.484, 15.926], [0.949, 5.602, 15.817], [7.517, 9.385, 19.612], [9.243, 0.64, 16.634], [1.696, 3.026, 17.771], [6.821, 5.656, 14.421]]}, "run_times": ["melt and quench of 2 cells with the learned potential PET-MAD, 64 runs (166 atoms): 2,977 to 4,756 s each on 4 vCPUs (AMD EPYC, Intel Xeon).", "r²SCAN relaxation, 128 runs (166 atoms): 106 to 1,069 s each on 16 vCPUs (AMD EPYC, Intel Xeon).", "HSE06 single point, 4 runs (166 atoms): 467 to 502 s each on 16 vCPUs (AMD EPYC)."]}